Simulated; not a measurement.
{"formula": "CdSe", "space_group": "P6_3mc", "property": "the electronic and static permittivities, Born charges and optical vibrations at Γ", "method": {"name": "the dielectric response, starting from the crystal as relaxed in revPBE", "program": "our DFT code", "run_in": "revPBE", "as_run": ["Our DFT code calculated the response to a field and the vibrations at Γ by perturbation theory in revPBE, for the relaxed crystal. The k-mesh may be coarse for the vibrations. It wasn't refined further, since a small error in their forces would change the static permittivity by under 4%."], "by_quantity": ["birefringence: revPBE, of the electrons alone, at long wavelengths; in size", "refractive index: revPBE, of the electrons alone, at long wavelengths"], "in_general": "Perturbation theory gives the electronic permittivity and, except in most magnets, the Born charges. Where it can't take the ground state's functional, another stands in. Harmonic vibrations give the ions' part. Against measurements, r²SCAN's electronic permittivity was typically 5% off (HSE06's 2%), at worst 31% high or 66% low, and the top frequency 3%. Across 120 crystals, r²SCAN's static permittivity was typically 4% off below 20, and 21% above. Our DFT code gives the electrons' response and force constants. A repeat uses VASP. Our own scripts take slopes where runs give only forces or Berry phases, impose symmetry and sum rules, find the modes, and apply Gonze and Lee's formulas.", "caveats": ["In our tests r²SCAN's ε∞ was 7% above measurement in GaAs, but 29% in Cu₂O, whose band edge has d states."]}, "notes": ["Our DFT code calculated the response to a field and the vibrations at Γ by perturbation theory in revPBE, for the relaxed crystal. The k-mesh may be coarse for the vibrations. It wasn't refined further, since a small error in their forces would change the static permittivity by under 4%."], "caution": "Some of these results are doubtful; see the notes after them.", "structure": {"cell": {"a": 4.429, "c": 7.226}, "sites": [["Cd", "2b", "1/3", "2/3", 0], ["Se", "2b", "1/3", "2/3", 0.3759]], "relaxed_in": "revPBE", "starting_structure": "a measured one from the Crystallography Open Database"}, "values": {"electronic_permittivity": 7.51, "static_permittivity": 11.8, "refractive_index": 2.74, "birefringence": 0.013, "lowest_optical_vibration_at_Γ_in_cm⁻¹": 36, "highest_vibration_at_Γ_without_the_longitudinal_shift_in_cm⁻¹": 167, "highest_vibration_at_Γ_with_the_longitudinal_shift_in_cm⁻¹": 185}, "notes_on_the_results": {"notes": ["Electronic permittivity ε∞, with the ions held: 7.48 in the plane of a and b and 7.56 along c, with a mean of 7.51. Well below the gap and above the vibrations, the mean gives a refractive index of 2.740, and the birefringence is 0.013, with the higher index for a field along c. In revPBE, whose gaps are usually too narrow, the least direct gap is only 0.61 eV, so the index and the figures that follow from it may be too large. In our tests r²SCAN's ε∞ was 7% above measurement in GaAs, but 29% in Cu₂O, whose band edge has d states.", "Born charges in e, as means over directions: Cd +2.31, Se −2.31. For a shift and a field along c they are +2.39 and −2.39.", "Static permittivity, with the ions free and the cell held: 11.5 in the plane of a and b and 12.3 along c, with a mean of 11.8. Of the 4.27 that the ions add to the mean, 2.70 comes from the vibration at 149 cm⁻¹ (kinetic energy 59% Se and 41% Cd) and 1.57 from that at 144 cm⁻¹ (59% Se and 41% Cd). The polar vibrations' mean frequency, weighted by what each adds and taken over inverse squares, is 147 cm⁻¹.", "Optical vibrations at Γ, without the longitudinal shift, in cm⁻¹: 36 (×2), 115, 144*, 149* (×2), 150 (×2), 167. Those marked * are infrared-active. The lowest one's kinetic energy is 67% Cd and 33% Se, and the highest one's 89% Se and 11% Cd. With the field that a long polar wave brings, the highest frequency in any direction is 185 cm⁻¹, and that vibration's kinetic energy is 59% Se and 41% Cd."], "on_the_method": {"caveats": ["In revPBE, whose gaps are usually too narrow, the least direct gap is only 0.61 eV, so the index and the figures that follow from it may be too large."]}}, "run_times": {"this_calculation": ["Our DFT code, revPBE DFPT Γ-point phonons, permittivity and Born charges with their ground state (4 atoms, 405 k-points, 2,560-point non-uniform k-mesh for the field's response in a reduced basis): 3.1 min on 4 vCPUs (Intel Xeon)."]}}